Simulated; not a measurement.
{"formula": "RbAuGeS3", "space_group": "C2/m", "property": "Bader charges", "method": {"name": "r²SCAN+rVV10, with Bader's analysis of the density", "program": "our DFT code", "known_error": "In our tests on over 100 crystals, our DFT code's and VASP's mean charges of an element differed by 0.01 e in the median, and by about 0.3 e at most, in perchlorates, where our DFT code's match a calculation with all the electrons."}, "notes": ["Sites are numbered by element in the order of the structure's list, and are given only where an element's atoms differ by 0.05 e or more.", "A Bader charge is not an oxidation state: in a salt it's usually smaller, and in an alloy it also counts how the atoms share the space.", "Our own script averages the atoms' charges, and gives any maximum of the density on a bond between two like atoms of a non-metal or metalloid to those atoms.", "The values leave out spin–orbit coupling.", "The remaining notes are on the crystal's structure and ground state.", "The gap in r²SCAN+rVV10 is typically 20 to 30% too narrow, by our tests."], "structure": {"cell": {"a": 12.872, "b": 7.139, "c": 7.715, "beta": 111.9}, "sites": [["Rb", "4i", 0.1542, 0, 0.7361], ["Au", "4g", 0, 0.2306, 0], ["Ge", "4i", 0.429, 0, 0.6163], ["S", "4i", 0.3832, 0, 0.3019], ["S", "8j", 0.127, 0.2353, 0.3029]], "relaxed_in": "r²SCAN+rVV10", "starting_structure": "a calculated one from the Alexandria database"}, "values": {"mean_charges_e": {"Rb": 0.85, "Au": 0.03, "Ge": 1.41, "S": -0.76}, "charges_of_unlike_sites_e": {"S1": -0.86, "S2": -0.72}, "mean_basin_volumes_Å3": {"Rb": 30.0, "Au": 30.5, "Ge": 12.6, "S": 29.9}}, "ground_state": {"method": "r²SCAN+rVV10", "program": "our DFT code", "energy_above_hull_meV_per_atom": 7, "magnetic_order": "none"}, "run_times": {"this_property": ["Our DFT code, r²SCAN+rVV10 single point with Bader charges (12 atoms, 120 k-points): 16 s on 16 vCPUs (AMD EPYC)."]}}